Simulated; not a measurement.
{"formula": "YAuTe2", "space_group": "Ima2", "property": "electric field gradients and quadrupole couplings", "method": {"name": "r²SCAN+rVV10", "program": "dft", "known_error": "These runs use's own PAW data, which differ from the ground state's."}, "notes": ["The gradients are for atoms at rest. Vzz is the tensor's principal value of largest size. A coupling is the size of eQVzz/h, for the isotope's tabulated quadrupole moment Q (Stone, IAEA, INDC(NDS)-0833, 2021). A site's number counts its element's sites in the structure's order.", "Spin–orbit coupling is left out, which can move the gradients at and beside Au and Te. In our tests it moved some heavy elements' by next to nothing, and Bi's in Bi₂Se₃ by over half.", "The remaining notes are on the crystal's structure and ground state.", "The ground state's two gaps alone don't show whether spin–orbit coupling has inverted the bands.", "Without spin–orbit coupling, a narrow gap in r²SCAN+rVV10 of a compound of Sb, Te, Hg or Tl can be too wide as well as too narrow.", "With spin–orbit coupling a gap in r²SCAN+rVV10 is usually too narrow, unless the bands are inverted, so it needn't be nearer the real one than the gap without."], "caution": "Some of these results are doubtful; see the notes after them.", "values": {"sites": {"Y": {"Vzz_1e21_V_per_m2": 4.71, "asymmetry": 0.36}, "Au": {"Vzz_1e21_V_per_m2": 20.4, "asymmetry": 0.89, "Vzz_axis": "at 88° to its shortest bond (to Te)", "isotope": "197Au", "quadrupole_coupling_size_MHz": 270, "highest_NQR_line_MHz": 152}, "Te1": {"Vzz_1e21_V_per_m2": -5.0, "asymmetry": 0.94}, "Te2": {"Vzz_1e21_V_per_m2": -47.1, "asymmetry": 0.38}}}, "structure": {"cell": {"a": 8.139, "b": 4.108, "c": 13.119}, "sites": [["Y", "4b", 0.25, 0.0124, 0], ["Au", "4a", 0, 0, 0.1868], ["Te", "4a", 0, 0, 0.4119], ["Te", "4b", 0.25, 0.5642, 0.1835]], "relaxed_in": "r²SCAN+rVV10", "starting_structure": "a calculated one from the Alexandria database"}, "ground_state": {"method": "r²SCAN+rVV10", "program": "dft", "energy_above_hull_meV_per_atom": 32, "magnetic_order": "none"}, "notes_on_the_results": {"notes": ["By Löwdin's projections in the DFT code, Au's d orbitals hold 9.67 electrons, and dxy + dx²−y² − (dxz + dyz)/2 − dz² is −0.08, with z along the axis of Vzz. These counts move charge from anions to cations, so they compare only between sites with like neighbours, and to about 0.03 electron. A positive imbalance makes Vzz more positive, but uneven p orbitals, which aren't counted, often outweigh it.", "The gradient at Au is less sure than the known error says. Those of linear gold(I) were 11 to 38% too small, and those of square-planar gold(III) up to 1.9 mm/s off, most of all where the measured one is near zero.", "Where the asymmetry is near 1, Vzz's sign and axis say little."]}, "run_times": {"this_property": ["r²SCAN+rVV10 single point with electric field gradients (8 atoms, 189 k-points): 32 s on 4 vCPUs (Intel Xeon).", "r²SCAN+rVV10 single point (8 atoms, 189 k-points): 37 s on 4 vCPUs (AMD EPYC).", "Together these used 4.6 vCPU-minutes."]}}